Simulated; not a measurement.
{"formula": "Cs4SrCd3F12", "space_group": "Im-3m", "property": "refractive index and optical absorption", "method": {"name": "r²SCAN by independent particles, moved to HSE06's gap, without excitons, local fields, phonons or spin–orbit coupling", "program": "dft", "known_error": "In our tests on 54 crystals with direct gaps over 1.2 eV, it missed the refractive index measured below the gap by 3% on average, while Abbe numbers were about a quarter too high, and absorption near the edge was often only half the measured."}, "notes": ["The onsets rest on HSE06's gap, which is too narrow in such halides, and leave out excitons, which lower a real edge and so take back part of that error. In our tests on five, that gap lay from 1.5 eV under the measured edge of absorption to 0.3 above it.", "The remaining notes are on the crystal's structure and ground state.", "The gap of a halide in r²SCAN is typically 25 to 35% too narrow, by our tests."], "values": {"refractive_index_at_long_wavelengths": 1.54, "electronic_permittivity": 2.38, "refractive_index_at_589_nm": 1.55, "abbe_number": 76, "onset_of_direct_absorption_at_1_per_μm_eV": 7.17, "onset_above_band_gap_eV": 1.14, "onset_of_direct_absorption_at_10_per_μm_eV": 7.61, "direct_absorption_at_589_nm_per_μm": 0, "efficiency_of_an_ideal_solar_cell_0.5_μm_thick_by_direct_absorption_percent": 0.0}, "structure": {"cell": {"a": 9.093}, "sites": [["Cs", "8c", 0.25, 0.25, 0.25], ["Sr", "2a", 0, 0, 0], ["Cd", "6b", 0, 0.5, 0.5], ["F", "12d", 0.25, 0, 0.5], ["F", "12e", 0.2596, 0, 0]], "relaxed_in": "r²SCAN", "starting_structure": "a calculated one from the Alexandria database"}, "ground_state": {"method": "r²SCAN", "program": "dft", "energy_above_hull_meV_per_atom": 11, "magnetic_order": "none"}, "notes_on_the_results": {"notes": ["Every transition is moved up by 1.25 eV, which makes the least direct gap 6.03 eV, as in HSE06. That is also its band gap. The calculated cell is nearly 4 copies of a smaller one, whose bands it folds together, so the least direct gap here may be an indirect gap of that smaller cell.", "The transition across r²SCAN's least direct gap, at Γ in this cell's folded zone, is forbidden or nearly so: its Kane energy 2|p|²/m is under 0.01 eV. The first transition at that point whose mean Kane energy is 1 eV or more lies 1.13 eV higher.", "Direct absorption that is under 1 per μm, but can still matter in a thick piece, begins at the least direct gap of 6.03 eV.", "Up to 13 eV, the mean ε₂, smoothed by 0.1 eV, has peaks of 1.2 at 8.7 eV, 1.2 at 10.0 eV and 2.2 at 11.4 eV."]}, "run_times": {"this_property": ["HSE06 single point with band energies (20 atoms, 3×3×3 k-mesh, bands at 2 k-points): 15 s on 16 vCPUs (AMD EPYC).", "r²SCAN single point with independent-particle optics (20 atoms, 4×4×4 k-mesh, 174 bands, k·p interpolation between the k-points): 60 s on 4 vCPUs (Intel Xeon).", "r²SCAN single point with independent-particle optics (20 atoms, 4×4×4 k-mesh, 1 k-point for the optics, 49 empty bands): 22 s on 4 vCPUs (Intel Xeon).", "Together these used 9.5 vCPU-minutes."]}}